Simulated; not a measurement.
{"formula": "K4ZnAs2", "space_group": "R-3m", "property": "point defect", "of": {"defect": "interstitial K"}, "method": {"name": "r²SCAN+rVV10 supercell at one k-point, searched from several starting structures in PBEsol, corrected for its size, and set against HSE06's band edges", "program": "VASP 6.6.1, with our DFT code for the band edges and the permittivity, and pydefect 0.10.1 for the correction"}, "notes": ["Charges from +1 to −1 were calculated, in a supercell of 56 atoms whose images lie 11.4 Å apart. There, at one mean-value k-point, away from Γ, VASP relaxed six defect structures with PBEsol, and then, with r²SCAN+rVV10, the best at each charge that the defect held. A relaxation stops, often at its first step in the second functional, once it is predicted to gain under 4 meV more in the first or 8 meV in the second, and that gain is counted. One that runs out of steps may have up to 50 meV left. The size correction (after Kumagai and Oba) uses a static permittivity of 6.4 to 10.3 by axis.", "Only its likeliest places were calculated, so a lower one may have been missed. Only the nearest neighbours are listed, so longer bonds may be left out.", "The remaining notes are on the crystal's structure and ground state.", "The gap in r²SCAN+rVV10 is typically 20 to 30% too narrow, by our tests."], "structure": {"cell": {"a": 5.69, "c": 26.706}, "sites": [["K", "6c", 0, 0, 0.2085], ["K", "6c", 0, 0, 0.3829], ["Zn", "3a", 0, 0, 0], ["As", "6c", 0, 0, 0.0854]], "relaxed_in": "r²SCAN+rVV10", "starting_structure": "a measured one from the Crystallography Open Database"}, "values": {"host_band_gap_eV": 1.43, "stable_charges": [1, 0], "transition_levels": [{"charges": "+1/0", "above_valence_band_eV": 1.37, "below_conduction_band_eV": 0.06, "kind": "shallow donor"}], "formation_energy_with_fermi_level_at_valence_band_top_eV": {"+1": -1.25, "0": 0.12}, "formation_energy_with_fermi_level_in_mid_gap_eV": -0.53, "growth_for_these_energies": {"favours_the_defect": "most", "chemical_potentials_from_elements_at_0_K_eV": {"K": 0.0}, "in_equilibrium_with": ["elemental K"]}, "opposite_growth": {"chemical_potentials_from_elements_at_0_K_eV": {"K": -0.52}, "in_equilibrium_with": ["solid KZnAs from the Materials Project", "solid K₅As₄ from the Materials Project"], "adds_to_formation_energy_eV": 0.52}}, "ground_state": {"method": "r²SCAN+rVV10", "program": "our DFT code", "energy_above_hull_meV_per_atom": 0, "magnetic_order": "none"}, "notes_on_the_results": {"notes": ["Aligned by the mean electrostatic potential, HSE06's valence-band top lies 0.21 eV below r²SCAN+rVV10's, and its conduction-band bottom 0.13 eV above r²SCAN+rVV10's, whose gap is 1.09 eV with the supercell's settings. Unless it is said below, a deep level stays put while those edges move, so its depth changes by that edge's shift.", "The level (+1/0) is shallow: no deeper state of its electron was found by a search that began in PBEsol, and a hydrogen-like model with a calculated band mass of 0.27 free-electron masses binds it by roughly 0.064 eV.", "At a charge of +1, it has 8 K at 3.64 Å and 6 As at 3.78 to 3.82 Å.", "With the Fermi level less than 1.25 eV above the valence-band top its energy is below zero, so it would form until it had pushed the Fermi level back."], "on_the_method": {"known_error": "This sort of defect wasn't checked systematically, but donors' levels deeper than 0.1 eV were 0.4 eV from measured ones on average, and anion vacancies' 0.6 eV; formation energies were 0.5 eV off for Schottky and Frenkel pairs, nearly all in halides, and a like calculation of neutral oxygen vacancies was 0.8 eV off."}}, "run_times": {"this_property": ["Our DFT code, r²SCAN single point, 2 runs (7 atoms): 5 s (32 k-points) and 8 s (196 k-points) on 4 vCPUs (AMD EPYC).", "Our DFT code, r²SCAN single point with band energies, 3 runs (7 atoms, 32 k-points): from 6 s (bands at 12 k-points) to 10 s (bands at 47 k-points) on 4 vCPUs (AMD EPYC), summing to 23 s.", "Our DFT code, HSE06 single point (7 atoms, 64 k-points): 46 s on 16 vCPUs (AMD EPYC).", "Our DFT code, r²SCAN single point with band energies (7 atoms, 108 k-points, bands at 4 k-points): 6 s on 4 vCPUs (AMD EPYC).", "Our DFT code, r²SCAN DFPT Γ-point phonons, permittivity and Born charges with their ground state (7 atoms, 108 k-points, further k-points of its own for the field's response): 30 s on 16 vCPUs (AMD EPYC).", "pydefect, finite-size charge corrections, 6 runs: 2 s each on 4 vCPUs (Intel Xeon), summing to 12 s.", "Its runs, timed or not, include those on the perfect crystal, and any on an element, but not those behind its hull of competing phases."]}}